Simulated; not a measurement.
{"formula": "La2Pd6SiB", "space_group": "R-3m", "property": "Bader charges", "method": {"name": "r²SCAN, with Bader's analysis of the density", "program": "our DFT code", "known_error": "In our tests on over 100 crystals, our DFT code's and VASP's mean charges of an element differed by 0.01 e in the median, and by about 0.3 e at most, in perchlorates, where our DFT code's match a calculation with all the electrons."}, "notes": ["A Bader charge is not an oxidation state: in a salt it's usually smaller, and in an alloy it also counts how the atoms share the space.", "Our own script averages the atoms' charges, and gives any maximum of the density on a bond between two like atoms of a non-metal or metalloid to those atoms.", "Electrons between the atoms, as in an electride, count as an atom's unless the density has a maximum there."], "structure": {"cell": {"a": 5.791, "c": 18.681}, "sites": [["La", "6c", 0, 0, 0.2754], ["Pd", "18h", 0.1615, 0.8385, 0.1027], ["Si", "3a", 0, 0, 0], ["B", "3b", 0, 0, 0.5]], "relaxed_in": "r²SCAN", "starting_structure": "a calculated one from the Alexandria database"}, "values": {"mean_charges_e": {"La": 1.63, "Pd": -0.58, "Si": 0.11, "B": 0.1}, "mean_basin_volumes_Å3": {"La": 20.9, "Pd": 19.5, "Si": 15.4, "B": 6.5}}, "ground_state": {"method": "r²SCAN", "program": "our DFT code", "energy_above_hull_meV_per_atom": 77, "magnetic_order": "none"}, "run_times": {"this_property": ["Our DFT code, r²SCAN single point with Bader charges (10 atoms, 675 k-points): 38 s on 4 vCPUs (AMD EPYC)."]}}